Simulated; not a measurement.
{"formula": "Cs2UI4F2", "space_group": "C2/m", "property": "magnetic ground state among collinear orders", "method": {"name": "r²SCAN+U (U = 1 eV on uranium)", "program": "dft", "known_error": "On oxides and halides of Ce and uranium we have tested it on only two measured magnets, which are too few to give its error."}, "notes": ["The moments are spins alone, and a site's is that within a sphere whose radius is about 0.4 of its atom's shortest bond.", "The values with spin–orbit coupling rest on a further run, with no atom moved and the spins started along c. All the others leave it out. A small change in an actinide's spin doesn't show that the coupling matters little.", "The moments on uranium are the spins alone, without the orbital moment, which opposes the spin and is usually as large or larger. The real moments on uranium, and their order, may be quite different, or they may vanish.", "In our tests on UO₂, CeO₂ and CeF₃, the gap in r²SCAN+U was about 1 to 3 eV too narrow (against the measured gaps in Chen and Kaltsoyannis, J. Phys. Chem. C 126, 11426, 2022; Lukens et al., Chemical Science, 2023; and Itoh et al., Journal of Luminescence, 2009).", "With spin–orbit coupling a gap in r²SCAN+U is usually too narrow, so it needn't be nearer the real one than the gap without."], "caution": "Some of these results are doubtful; see the notes after them.", "values": {"magnetic_order": "ferromagnetic", "kind_of_order_is_decided_in_this_method": false, "net_moment_μB_per_formula_unit": 2.0, "magnetisation_T": 0.06, "site_moments_μB": {"U": 1.57, "F": -0.04}, "with_spin_orbit": {"sizes_of_spin_moments_μB": {"U": 1.48}, "net_spin_moment_μB_per_formula_unit": 1.91}, "without_it_on_the_same_k_points": {"sizes_of_spin_moments_μB": {"U": 1.57}, "net_spin_moment_μB_per_formula_unit": 2.0}}, "structure": {"cell": {"a": 13.379, "b": 8.81, "c": 6.575, "beta": 93.72}, "sites": [["Cs", "4i", 0.349, 0, 0.7214], ["U", "2a", 0, 0, 0], ["I", "8j", 0.1102, 0.2531, 0.7731], ["F", "4i", 0.1164, 0, 0.2168]], "relaxed_in": "r²SCAN+U (U = 1 eV on uranium)", "starting_structure": "a calculated one from the Alexandria database"}, "ground_state": {"method": "r²SCAN+U", "program": "dft", "energy_above_hull_meV_per_atom": 46}, "notes_on_the_results": {"notes": ["The lowest orders that were compared lie within 1 meV per magnetic atom of each other, so in this method the crystal would order only below about 10 K, if at all, unless other pairs of spins couple more strongly.", "The magnetic order is undecided, since the lowest states are too close to rank with confidence. One of them has opposed spins and no net moment, and the values are for another.", "This is the lowest state found from seven collinear starts. With the full k-points, and relaxed only where that promised a gain, the best other state, in which the share of U–U pairs that are opposed is none at 6.57 Å and half at 8.01 Å, lies within 0.1 meV per U of it. The gap depends on the order: in r²SCAN+U and on the same k-points, another state, with opposed spins and no net moment, has a gap that is 0.08 eV wider.", "The electrons with a U may settle in several states, and this is the lowest that a search found in this cell."]}}